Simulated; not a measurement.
{"formula": "Os2NBr8", "space_group": "C2/m", "property": "band gap", "method": {"name": "HSE06, without phonons or spin–orbit coupling", "program": "dft", "known_error": "We have no test on such magnets, and in our tests on 44 magnetic insulators of 3d metals HSE06 missed the measured gap by 0.7 eV on average."}, "notes": ["Whether the gap is direct is judged in the zone of the magnetic cell, which is twice as large as the crystal's primitive cell and folds its bands.", "In our tests on eight semiconductors of Ru or Ir, HSE06's gaps were 0.3 eV wider than measured on average, and r²SCAN's were the nearer in six.", "Spin–orbit coupling, which is left out, may change this gap.", "An atomic sphere holds only a third to three quarters of a 4d or 5d ion's spin.", "The remaining notes are on the crystal's structure and ground state.", "r²SCAN+rVV10 can choose the wrong magnetic order, or give one to a crystal that really has none."], "structure": {"cell": {"a": 9.581, "b": 11.406, "c": 6.894, "beta": 120.86}, "sites": [["Os", "4i", 0.0791, 0, 0.8214], ["N", "2a", 0, 0, 0], ["Br", "4i", 0.2, 0, 0.5515], ["Br", "4i", 0.3603, 0, 0.1297], ["Br", "8j", 0.0591, 0.2129, 0.7845]], "relaxed_in": "r²SCAN+rVV10", "starting_structure": "a calculated one from the Alexandria database"}, "values": {"band_gap_eV": 0.79, "gap_type": "indirect", "least_direct_gap_eV": 0.86, "band_gap_with_spin_orbit_eV": null, "sizes_of_the_largest_moments_within_atomic_spheres_μB": {"Os": 0.39, "Br": 0.15, "N": 0.13}}, "ground_state": {"method": "r²SCAN+rVV10", "program": "dft", "energy_above_hull_meV_per_atom": 23, "band_gap_eV": 0.2, "band_gap_with_spin_orbit_eV": 0.16, "magnetic_order": "antiferromagnetic"}, "notes_on_the_results": {"notes": ["HSE06 with spin–orbit coupling isn't set up here for magnets. The change that the coupling makes in r²SCAN+rVV10 would leave a gap of 0.75 eV, but what it does to this partly filled shell there needn't hold in HSE06.", "The remaining notes are on the crystal's structure and ground state.", "Another structure of this formula, one built by analogy with a form of W₂NCl₈, in space group P-1, lies 22 meV per atom below the crystal."]}, "run_times": {"this_property": ["HSE06 single point with band energies, 3 runs (22 atoms, 12 k-points, spin-polarised): from 62 s (bands at 7 k-points) to 93 s (bands at 5 k-points) on 32 vCPUs, summing to 3.6 min.", "PBEsol+U single point, 3 runs (22 atoms, 9 k-points, spin-polarised): 13 to 18 s each on 4 vCPUs (AMD EPYC), summing to 46 s.", "PBEsol+U search for the lowest filling of the orbitals (22 atoms, 9 k-points, spin-polarised, light settings): 32 s on 4 vCPUs (AMD EPYC).", "Together these used 2.0 vCPU-hours."]}}